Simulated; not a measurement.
{"formula": "Cu2SiSeS2", "space_group": "Imm2", "property": "point defect", "of": {"defect": "Se on S's site"}, "method": {"name": "DD-RSH-CAM supercell at one k-point, with the atoms held where r²SCAN left them after a search in PBEsol, and corrected for its size", "program": "VASP 6.6.1, with our DFT code for the band gap and the permittivities, and pydefect 0.10.1 for the correction", "known_error": "This sort of defect wasn't checked systematically, but donors' levels deeper than 0.1 eV were 0.4 eV from measured ones on average, and anion vacancies' 0.2 eV."}, "notes": ["Charges from +2 to −2 were calculated, in a supercell of 54 atoms whose images lie 11.1 Å apart. There, at one mean-value k-point, away from Γ, VASP relaxed 13 defect structures with PBEsol, and then, with r²SCAN, the best at each charge that the defect held. A relaxation stops, often at its first step in the second functional, once it is predicted to gain under 4 meV more in the first or 8 meV in the second, and that gain is counted. One that runs out of steps may have up to 50 meV left. The size correction (after Kumagai and Oba) uses a static permittivity of 9.8 to 12.5 by axis.", "An electron that might trap itself beside it wasn't sought. Only the nearest neighbours are listed, so longer bonds may be left out.", "The remaining notes are on the crystal's structure and ground state.", "r²SCAN puts Cu's and Ag's filled d levels too high, so such a compound's gap is typically 0.6 to 1.1 eV too narrow, and can close."], "caution": "Some of these results are doubtful; see the notes after them.", "structure": {"cell": {"a": 3.745, "b": 11.056, "c": 5.371}, "sites": [["Cu", "4d", 0, 0.3252, 0], ["Si", "2a", 0, 0, 0.0602], ["Se", "2b", 0, 0.5, 0.2856], ["S", "4d", 0, 0.1631, 0.2632]], "relaxed_in": "r²SCAN", "starting_structure": "a calculated one, made by putting other elements into a structure from the Materials Project or the Crystallography Open Database and relaxing it with the learned potential PET-OMat"}, "values": {"host_band_gap_eV": 1.66, "stable_charges": [0], "transition_levels": []}, "ground_state": {"method": "r²SCAN", "program": "our DFT code", "energy_above_hull_meV_per_atom": 5, "magnetic_order": "none"}, "notes_on_the_results": {"notes": ["VASP then ran DD-RSH-CAM on one of the defect's structures and on the perfect cell, with the atoms held. Those are the states that were stable in r²SCAN or might become so, and the hybrid hasn't tested any other charge. The valence-band top is the perfect cell's highest level, moved by r²SCAN's step from its k-point to the true top, and the gap of 1.7 eV is DD-RSH-CAM's by our DFT code. DD-RSH-CAM's share of exact exchange falls from 100% at short range to 12% at long range, which is the inverse of the crystal's electronic permittivity, and is half way between at 0.4 Å. In our tests DD-RSH-CAM gives Cu₂O its measured gap, but makes those of CuCl, CuBr and CuI 0.5 to 0.8 eV too wide.", "The defect is neutral at every Fermi level, with no level found in the gap. No positive state was found to be stable in the gap. No negative state was found to be stable in the gap.", "Counting from the valence-band top, the study from r²SCAN's energies, in HSE06's gap of 1.3 eV, has no level in the gap.", "At a charge of 0, it has 1 Si at 2.23 Å and 3 Cu at 2.37 to 2.41 Å, where S had 1 Si at 2.11 Å and 3 Cu at 2.27 Å.", "Another form of this crystal is 5 meV per atom lower, so this one may be unstable to a distortion that this supercell can't hold."]}, "run_times": {"this_property": ["Our DFT code, r²SCAN DFPT permittivity and Born charges with their ground state (6 atoms, 320 k-points, further k-points of its own for the field's response): 35 s on 16 vCPUs (AMD EPYC).", "Our DFT code, RPA@r²SCAN dielectric matrix at one q-point with its ground state (6 atoms, 9 k-points, 998 empty bands, 150 eV screening cutoff): 15 s on 16 vCPUs (AMD EPYC).", "Our DFT code, DD-RSH-CAM single point (6 atoms, 135 k-points): 48 s on 16 vCPUs (AMD EPYC).", "Our DFT code, DD-RSH-CAM's screened stand-in single point with band energies (6 atoms, 135 k-points, bands at 1 k-point): 62 s on 16 vCPUs (AMD EPYC).", "Our DFT code, r²SCAN single point (6 atoms, 72 k-points): 6 s on 4 vCPUs (Intel Xeon 6975P-C).", "Our DFT code, HSE06 single point with band energies (6 atoms, 135 k-points, bands at 1 k-point): 36 s on 16 vCPUs (AMD EPYC).", "Our DFT code, r²SCAN single point with band energies (6 atoms, 243 k-points, bands at 4 k-points): 10 s on 4 vCPUs (AMD EPYC).", "Our DFT code, r²SCAN DFPT Γ-point phonons, permittivity and Born charges with their ground state (6 atoms, 320 k-points, further k-points of its own for the field's response): 2.4 min on 4 vCPUs (Intel Xeon 6975P-C).", "pydefect, finite-size charge corrections, 12 runs: 2 to 3 s each on 4 vCPUs (AMD EPYC), summing to 28 s.", "Its runs, timed or not, include those on the perfect crystal, and the semilocal search for the defect's structures."]}}